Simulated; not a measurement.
{"formula": "Ca4SeS3", "space_group": "P2/c", "property": "band gap under pressure", "method": {"name": "r²SCAN, from cells of slightly less and more volume with the shape and atoms relaxed, at 0 K", "program": "dft", "known_error": "In our tests of r²SCAN on nine mostly stiff crystals without moments, the gap's dE/d ln V was on average 1.0 eV from the measured one and its dE/dP 7 meV per GPa, though a soft crystal's error per GPa can be many times that."}, "notes": ["The remaining notes are on the crystal's structure and ground state.", "The gap in r²SCAN is typically 20 to 30% too narrow, by our tests."], "structure": {"cell": {"a": 7.05, "b": 8.143, "c": 7.049, "beta": 109.48}, "sites": [["Ca", "4g", 0.2513, 0.121, 0.0043], ["Ca", "4g", 0.2573, 0.3709, 0.4987], ["Se", "2e", 0, 0.6257, 0.25], ["S", "2e", 0, 0.1239, 0.25], ["S", "2f", 0.5, 0.3738, 0.25], ["S", "2f", 0.5, 0.8761, 0.25]], "relaxed_in": "r²SCAN", "starting_structure": "a calculated one from the Alexandria database"}, "values": {"gap_slope_with_pressure_meV_per_GPa": -39.0, "gap_slope_with_log_volume_eV": 2.29, "least_direct_gap_slope_with_log_volume_eV": 2.29, "hydrostatic_bulk_modulus_GPa": 58.8}, "ground_state": {"method": "r²SCAN", "program": "dft", "energy_above_hull_meV_per_atom": 7, "band_gap_eV": 2.68, "magnetic_order": "none"}, "notes_on_the_results": {"notes": ["With 2% less and more volume (steps of 0.02 in ln V), and the shape and atoms relaxed, the pressure changes by +1.22 and −1.13 GPa, which is a bulk modulus of 58.8 GPa. Each 1% of volume changes a by 0.33%, b by 0.34% and c by 0.33%, and the angles too.", "The r²SCAN gap changes by −47 meV when squeezed and by +44 meV when stretched, so dE/d ln V is 2.29 eV and dE/dP is −39.0 meV per GPa.", "The gap stays direct, so the least direct gap has nearly the same slope."]}, "run_times": {"this_property": ["r²SCAN relaxation in a fixed cell, 7 runs (16 atoms, 120 k-points): from 13 s (2 steps) to 19 s (3 steps) on 16 vCPUs (AMD EPYC), summing to 1.9 min.", "r²SCAN single point with band energies, 3 runs (16 atoms, 36 k-points, bands at 36 k-points): 10 to 11 s each on 16 vCPUs (AMD EPYC), summing to 32 s.", "Together these used 39 vCPU-minutes."]}}